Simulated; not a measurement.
{"material": "Au(111) on Nb-ended NbB₂(0001) (aluminium diboride structure)", "family": "metal films on borides", "design": {"metal": "Au(111)", "substrate": "NbB2(0001):Nb"}, "interface": "Au(111) on Nb-ended NbB₂(0001) (aluminium diboride structure)", "metal_structure": "fcc", "model": "A clean film on a clean face, at 0 K. It is strained to a common cell with at least six of its atoms to a layer, and never to a smaller one or a multiple of that, even where the two lattices match, so it usually meets the face at many different sites. The work of adhesion is the work to part them, or twice the metal's surface energy if that is less. The contact angle follows from it by the Young–Dupré equation.", "method": "r²SCAN+rVV10 with PAW at 450 eV, in the DFT code. The learned potential PET-MAD searched for the face's reconstruction and the film's placing, and DFT relaxed the lowest that it found, with the ceramic's lower half held and the film's outer layers rigid. There is no dipole correction. Each material's crystal and surface energy, and an insulator's band edges, were calculated once beforehand, and aren't among this design's timed runs.", "check_against_measurements": {"summary": "The work of adhesion was compared with published wetting, mostly read at second hand (Samsonov 1973, Passerone 2006 and 2007, and others). Nearly all is of liquid drops, whose works were divided by 0.78, the median ratio of the liquids' measured tensions to the calculated surface energies. On 18 pairs, changes were 1.21 J/m² off, against 1.36 for predicting none. All 18 were calculated to wet fully, though 13 were measured at over 90°, perhaps on oxidised faces. Each value is then twice the metal's surface energy, whatever the substrate. With one disputed pair, Cu on TiB₂, the method is no better than predicting no change. The height is unchecked. Those pairs are all on TiB₂, ZrB₂ and HfB₂, so the other borides are unchecked, as are films of Sb, Bi and compounds.", "properties": {"work of adhesion": {"bar": "missed, with an error in a change of 1.21 J/m² where at most 0.45 was allowed, and 55% of signs right where 80% were needed", "least_change_taken_as_resolved": "1.3 J/m²"}}}, "known_limit": "The work to part is the strained film's, while the metal's surface energy is the unstrained one. The contact angle, the cap on the work of adhesion and any interface energy therefore mix the two, and may be biased where the strain changes the film's area by over 5%, as it does in this cell. The size of that bias wasn't calculated.", "caution": "Some of these results are doubtful; see the notes after them.", "work_of_adhesion_J_per_m2": 2.45, "work_to_part_J_per_m2": 4.0, "work_to_part_before_sides_relax_J_per_m2": 4.34, "work_to_part_by_PET_MAD_J_per_m2": 3.25, "contact_angle_degrees": 0, "metal_surface_energy_J_per_m2": 1.22, "ceramic_surface_energy_mean_of_both_faces_J_per_m2": 3.32, "first_layer_above_highest_ceramic_atom_angstrom": 2.21, "first_layer_to_nearest_ceramic_atom": {"Au–B": {"least_angstrom": 3.71, "mean_angstrom": 3.84}, "Au–Nb": {"least_angstrom": 2.67, "mean_angstrom": 2.77}}, "area_angstrom2": 99.9, "film_principal_strains": [0.0272, 0.0272], "angle_as_laid_between_film_shortest_in_plane_bond_and_face_shortest_repeat_degrees": 16.1, "k_mesh": [3, 3, 1], "structure_relaxed_by_PET_MAD": {"cell_angstrom": [[-9.299, -5.369, 0.0], [0.0, -10.738, 0.0], [0.0, 0.0, 28.682]], "elements": ["B", "B", "B", "B", "B", "B", "B", "B", "B", "B", "B", "B", "B", "B", "B", "B", "B", "B", "B", "B", "B", "B", "B", "B", "Nb", "Nb", "Nb", "Nb", "Nb", "Nb", "Nb", "Nb", "Nb", "Nb", "Nb", "Nb", "B", "B", "B", "B", "B", "B", "B", "B", "B", "B", "B", "B", "B", "B", "B", "B", "B", "B", "B", "B", "B", "B", "B", "B", "Nb", "Nb", "Nb", "Nb", "Nb", "Nb", "Nb", "Nb", "Nb", "Nb", "Nb", "Nb", "B", "B", "B", "B", "B", "B", "B", "B", "B", "B", "B", "B", "B", "B", "B", "B", "B", "B", "B", "B", "B", "B", "B", "B", "Nb", "Nb", "Nb", "Nb", "Nb", "Nb", "Nb", "Nb", "Nb", "Nb", "Nb", "Nb", "Au", "Au", "Au", "Au", "Au", "Au", "Au", "Au", "Au", "Au", "Au", "Au", "Au", "Au", "Au", "Au", "Au", "Au", "Au", "Au", "Au", "Au", "Au", "Au", "Au", "Au", "Au", "Au", "Au", "Au", "Au", "Au", "Au", "Au", "Au", "Au", "Au", "Au", "Au", "Au", "Au", "Au", "Au", "Au", "Au", "Au", "Au", "Au", "Au", "Au", "Au", "Au"], "positions_angstrom": [[-7.749, -11.633, 5.5], [-6.2, -8.948, 5.5], [-7.75, -6.264, 5.5], [-3.1, -8.948, 5.5], [-4.65, -6.264, 5.5], [-6.2, -3.58, 5.5], [-1.55, -6.264, 5.5], [-3.1, -3.58, 5.5], [-4.65, -11.633, 5.5], [-0.0, -3.58, 5.5], [-1.55, -0.895, 5.5], [-0.0, -8.948, 5.5], [-6.199, -12.528, 5.5], [-4.65, -9.843, 5.5], [-6.199, -7.159, 5.5], [-1.55, -9.843, 5.5], [-3.1, -7.159, 5.5], [-4.65, -4.474, 5.5], [0.0, -7.159, 5.5], [-1.55, -4.474, 5.5], [-3.1, -1.79, 5.5], [-7.749, -9.843, 5.5], [0.0, -1.79, 5.5], [-7.749, -4.474, 5.5], [-7.749, -13.423, 7.157], [-6.199, -10.738, 7.157], [-7.749, -8.054, 7.157], [-3.1, -10.738, 7.157], [-4.65, -8.054, 7.157], [-6.199, -5.369, 7.157], [-1.55, -8.054, 7.157], [-3.1, -5.369, 7.157], [-4.65, -2.685, 7.157], [0.0, -5.369, 7.157], [-1.55, -2.685, 7.157], [-0.0, -0.0, 7.157], [-7.749, -11.632, 8.788], [-6.199, -8.948, 8.788], [-7.749, -6.264, 8.788], [-3.1, -8.948, 8.788], [-4.65, -6.264, 8.788], [-6.199, -3.579, 8.788], [-1.55, -6.264, 8.788], [-3.1, -3.579, 8.788], [-4.65, -11.632, 8.788], [0.0, -3.579, 8.788], [-1.55, -0.895, 8.788], [0.0, -8.948, 8.788], [-6.199, -12.527, 8.788], [-4.65, -9.843, 8.788], [-6.199, -7.158, 8.788], [-1.55, -9.843, 8.788], [-3.1, -7.158, 8.788], [-4.65, -4.474, 8.788], [0.0, -7.158, 8.788], [-1.55, -4.474, 8.788], [-3.1, -1.79, 8.788], [-7.749, -9.843, 8.788], [0.0, -1.79, 8.788], [-7.749, -4.474, 8.788], [-7.743, -13.418, 10.476], [-6.202, -10.738, 10.473], [-7.753, -8.051, 10.466], [-3.099, -10.737, 10.462], [-4.652, -8.051, 10.461], [-6.2, -5.364, 10.469], [-1.543, -8.05, 10.466], [-3.097, -5.369, 10.464], [-4.65, -2.686, 10.47], [0.004, -5.369, 10.473], [-1.549, -2.685, 10.466], [0.003, 0.006, 10.466], [-7.75, -11.634, 12.16], [-6.209, -8.939, 12.132], [-7.754, -6.252, 12.136], [-3.103, -8.948, 12.126], [-4.656, -6.267, 12.129], [-6.198, -14.319, 12.155], [-1.538, -6.267, 12.14], [-3.093, -3.588, 12.136], [-4.647, -11.636, 12.136], [-0.01, -3.582, 12.141], [-1.553, -11.633, 12.134], [0.016, -8.938, 12.148], [-6.196, -12.529, 12.166], [-4.645, -9.835, 12.124], [-6.205, -7.152, 12.136], [-1.548, -9.841, 12.125], [-3.1, -7.165, 12.125], [-4.65, -4.481, 12.148], [-9.287, -12.526, 12.165], [-1.546, -4.478, 12.149], [-3.092, -1.789, 12.134], [-7.759, -9.841, 12.156], [-9.31, -7.152, 12.136], [-7.744, -4.465, 12.158], [-7.72, -13.416, 13.769], [-6.182, -10.71, 13.656], [-7.78, -8.023, 13.662], [-3.098, -10.732, 13.684], [-4.66, -8.045, 13.687], [-6.204, -5.377, 13.717], [-1.557, -8.07, 13.663], [-3.093, -5.409, 13.66], [-4.613, -2.702, 13.673], [-9.305, -10.737, 13.744], [-1.555, -2.692, 13.717], [-9.314, -5.354, 13.674], [-13.824, -21.315, 16.031], [-15.625, -23.438, 15.913], [-8.442, -19.966, 16.058], [-16.33, -27.508, 16.117], [-12.333, -23.516, 15.954], [-9.448, -23.37, 15.909], [-14.991, -18.989, 16.162], [-13.961, -25.94, 15.866], [-10.88, -25.904, 15.957], [-7.811, -15.359, 15.928], [-12.447, -28.544, 15.902], [-9.581, -17.596, 15.998], [-11.103, -20.592, 15.934], [-15.191, -20.81, 18.472], [-7.945, -17.418, 18.367], [-10.08, -19.513, 18.428], [-7.142, -20.305, 18.486], [-12.211, -21.621, 18.414], [-9.399, -22.35, 18.458], [-15.912, -28.668, 18.588], [-14.339, -23.67, 18.397], [-11.577, -24.523, 18.456], [-8.813, -25.271, 18.39], [-13.678, -26.655, 18.468], [-10.878, -16.698, 18.415], [-12.985, -18.802, 18.439], [-7.012, -14.194, 20.815], [-9.158, -16.259, 20.815], [-11.304, -18.324, 20.815], [-8.442, -19.15, 20.815], [-13.45, -20.389, 20.815], [-10.588, -21.215, 20.815], [-7.727, -22.041, 20.815], [-15.596, -22.454, 20.815], [-12.734, -23.28, 20.815], [-9.873, -24.106, 20.815], [-14.88, -25.345, 20.815], [-12.019, -26.171, 20.815], [-14.165, -28.236, 20.815], [-13.926, -22.041, 23.182], [-16.073, -24.106, 23.182], [-8.919, -20.802, 23.182], [-15.357, -26.997, 23.182], [-11.065, -22.867, 23.182], [-8.204, -23.693, 23.182], [-14.642, -19.15, 23.182], [-13.211, -24.932, 23.182], [-10.35, -25.758, 23.182], [-7.489, -15.846, 23.182], [-12.496, -27.823, 23.182], [-9.635, -17.911, 23.182], [-11.781, -19.976, 23.182]]}, "structure_relaxed_by_DFT": {"cell_angstrom": [[-9.299, -5.369, 0.0], [0.0, -10.738, 0.0], [0.0, 0.0, 28.682]], "elements": ["B", "B", "B", "B", "B", "B", "B", "B", "B", "B", "B", "B", "B", "B", "B", "B", "B", "B", "B", "B", "B", "B", "B", "B", "Nb", "Nb", "Nb", "Nb", "Nb", "Nb", "Nb", "Nb", "Nb", "Nb", "Nb", "Nb", "B", "B", "B", "B", "B", "B", "B", "B", "B", "B", "B", "B", "B", "B", "B", "B", "B", "B", "B", "B", "B", "B", "B", "B", "Nb", "Nb", "Nb", "Nb", "Nb", "Nb", "Nb", "Nb", "Nb", "Nb", "Nb", "Nb", "B", "B", "B", "B", "B", "B", "B", "B", "B", "B", "B", "B", "B", "B", "B", "B", "B", "B", "B", "B", "B", "B", "B", "B", "Nb", "Nb", "Nb", "Nb", "Nb", "Nb", "Nb", "Nb", "Nb", "Nb", "Nb", "Nb", "Au", "Au", "Au", "Au", "Au", "Au", "Au", "Au", "Au", "Au", "Au", "Au", "Au", "Au", "Au", "Au", "Au", "Au", "Au", "Au", "Au", "Au", "Au", "Au", "Au", "Au", "Au", "Au", "Au", "Au", "Au", "Au", "Au", "Au", "Au", "Au", "Au", "Au", "Au", "Au", "Au", "Au", "Au", "Au", "Au", "Au", "Au", "Au", "Au", "Au", "Au", "Au"], "positions_angstrom": [[-7.749, -11.633, 5.5], [-6.2, -8.948, 5.5], [-7.75, -6.264, 5.5], [-3.1, -8.948, 5.5], [-4.65, -6.264, 5.5], [-6.2, -3.58, 5.5], [-1.55, -6.264, 5.5], [-3.1, -3.58, 5.5], [-4.65, -11.633, 5.5], [-0.0, -3.58, 5.5], [-1.55, -0.895, 5.5], [-0.0, -8.948, 5.5], [-6.199, -12.528, 5.5], [-4.65, -9.843, 5.5], [-6.199, -7.159, 5.5], [-1.55, -9.843, 5.5], [-3.1, -7.159, 5.5], [-4.65, -4.474, 5.5], [0.0, -7.159, 5.5], [-1.55, -4.474, 5.5], [-3.1, -1.79, 5.5], [-7.749, -9.843, 5.5], [0.0, -1.79, 5.5], [-7.749, -4.474, 5.5], [-7.749, -13.423, 7.157], [-6.199, -10.738, 7.157], [-7.749, -8.054, 7.157], [-3.1, -10.738, 7.157], [-4.65, -8.054, 7.157], [-6.199, -5.369, 7.157], [-1.55, -8.054, 7.157], [-3.1, -5.369, 7.157], [-4.65, -2.685, 7.157], [0.0, -5.369, 7.157], [-1.55, -2.685, 7.157], [0.0, -0.0, 7.157], [-7.749, -11.632, 8.788], [-6.199, -8.948, 8.788], [-7.749, -6.264, 8.788], [-3.1, -8.948, 8.788], [-4.65, -6.264, 8.788], [-6.199, -3.579, 8.788], [-1.55, -6.264, 8.788], [-3.1, -3.579, 8.788], [-4.65, -11.632, 8.788], [0.0, -3.579, 8.788], [-1.55, -0.895, 8.788], [0.0, -8.948, 8.788], [-6.199, -12.527, 8.788], [-4.65, -9.843, 8.788], [-6.199, -7.158, 8.788], [-1.55, -9.843, 8.788], [-3.1, -7.158, 8.788], [-4.65, -4.474, 8.788], [0.0, -7.158, 8.788], [-1.55, -4.474, 8.788], [-3.1, -1.79, 8.788], [-7.749, -9.843, 8.788], [0.0, -1.79, 8.788], [-7.749, -4.474, 8.788], [-7.747, -13.422, 10.457], [-6.203, -10.739, 10.45], [-7.754, -8.054, 10.451], [-3.1, -10.739, 10.446], [-4.652, -8.051, 10.444], [-6.2, -5.365, 10.452], [-1.546, -8.053, 10.445], [-3.098, -5.368, 10.446], [-4.65, -2.685, 10.45], [0.002, -5.37, 10.456], [-1.549, -2.686, 10.453], [0.001, 0.001, 10.448], [-7.754, -11.638, 12.128], [-6.211, -8.942, 12.107], [-7.753, -6.255, 12.11], [-3.106, -8.949, 12.09], [-4.655, -6.261, 12.093], [-6.2, -14.318, 12.124], [-1.538, -6.265, 12.108], [-3.094, -3.586, 12.113], [-4.652, -11.638, 12.111], [-0.009, -3.587, 12.122], [-1.554, -11.636, 12.111], [0.014, -8.942, 12.117], [-6.199, -12.532, 12.14], [-4.646, -9.834, 12.096], [-6.204, -7.151, 12.108], [-1.549, -9.844, 12.101], [-3.1, -7.162, 12.094], [-4.648, -4.478, 12.125], [-9.288, -12.53, 12.135], [-1.544, -4.478, 12.13], [-3.091, -1.789, 12.114], [-7.761, -9.845, 12.137], [-9.31, -7.156, 12.12], [-7.745, -4.468, 12.131], [-7.733, -13.425, 13.721], [-6.184, -10.717, 13.596], [-7.772, -8.026, 13.62], [-3.106, -10.725, 13.638], [-4.658, -8.038, 13.632], [-6.199, -5.381, 13.668], [-1.561, -8.067, 13.604], [-3.093, -5.408, 13.62], [-4.62, -2.694, 13.625], [-9.31, -10.753, 13.712], [-1.559, -2.693, 13.677], [-9.313, -5.354, 13.634], [-13.823, -21.331, 15.988], [-15.65, -23.436, 15.884], [-8.466, -19.956, 15.982], [-16.402, -27.53, 16.003], [-12.339, -23.536, 15.897], [-9.458, -23.511, 15.886], [-15.032, -19.013, 16.07], [-14.034, -25.919, 15.807], [-10.937, -25.928, 15.905], [-7.801, -15.448, 15.902], [-12.497, -28.517, 15.865], [-9.643, -17.597, 15.956], [-11.123, -20.599, 15.9], [-15.237, -20.801, 18.352], [-7.957, -17.411, 18.267], [-10.076, -19.499, 18.324], [-7.082, -20.3, 18.328], [-12.186, -21.666, 18.312], [-9.355, -22.289, 18.332], [-15.901, -28.649, 18.455], [-14.317, -23.667, 18.3], [-11.587, -24.567, 18.357], [-8.824, -25.206, 18.279], [-13.675, -26.72, 18.356], [-10.896, -16.71, 18.323], [-13.01, -18.873, 18.324], [-7.014, -14.196, 20.629], [-9.159, -16.261, 20.629], [-11.305, -18.326, 20.629], [-8.444, -19.152, 20.629], [-13.451, -20.391, 20.629], [-10.59, -21.217, 20.629], [-7.729, -22.043, 20.629], [-15.597, -22.456, 20.629], [-12.736, -23.282, 20.629], [-9.875, -24.108, 20.629], [-14.882, -25.347, 20.629], [-12.021, -26.173, 20.629], [-14.167, -28.238, 20.629], [-13.928, -22.043, 22.996], [-16.074, -24.108, 22.996], [-8.921, -20.804, 22.996], [-15.359, -26.999, 22.996], [-11.067, -22.869, 22.996], [-8.206, -23.695, 22.996], [-14.644, -19.152, 22.996], [-13.213, -24.934, 22.996], [-10.352, -25.76, 22.996], [-7.49, -15.848, 22.996], [-12.498, -27.825, 22.996], [-9.636, -17.913, 22.996], [-11.782, -19.978, 22.996]]}, "work_of_adhesion_is_capped": "The calculated work to part is larger than the metal's own work of cohesion, so the work of adhesion is the latter. The work to part is the interface's, and a margin of under about 0.1 J/m² doesn't settle which would break first.", "notes_on_the_results": {"warnings": ["The first layer's atoms have moved sideways against one another by 0.9 Å in rms, so that layer has turned or rearranged under the rest of the film, and the results are for that structure. In PET-MAD this placing takes 3.25 J/m² to part, against a median of 3.24 for all 16."]}, "run_times": ["search of a film's placings with PET-MAD (160 atoms): 131 s on 16 vCPUs (AMD EPYC).", "r²SCAN+rVV10 relaxation of a slab, 5 runs (52 to 160 atoms): 62 to 1,111 s each on 16 vCPUs (AMD EPYC, Intel Xeon)."]}